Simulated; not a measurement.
{"material": "amorphous SiO₂/largely crystalline HfO₂ with an oxide layer of 75% Ta and 25% Al", "family": "dipole layers between amorphous silica and largely crystalline hafnia", "design": {"dopant": "Al", "codopant": "Ta", "share": 75}, "added_cations_1e14_per_cm2": {"Al": 1.81, "Ta": 5.44}, "method": "Learned potentials made this structure. NEP89 quenched the two films, and PET-MAD relaxed them, and then, with every mass set to 25 u, melted the middle of the stack at 5000 K, held it at 3200 K for 4.5 ps, cooled it to 1400 K in 9 ps and then to 100 K, and relaxed it. r²SCAN at 500 eV (PAW, Γ point, dipole correction) then relaxed it for up to 12 steps, towards 0.12 eV/Å. Atoms tagged 0 stayed where the potentials put them, and those tagged 2 moved as one body. The undoped stacks' and crystalline oxides' values were calculated beforehand in the DFT code, with the same PAW files. A threshold shift is the vacuum step of a blank, which is the same stack with a layer of HfO₂, less this stack's.", "check_against_measurements": "This method missed its check: for six elements, differences between mean shifts were 0.32 V off, where 0.25 was allowed and predicting no change gives 0.44. That supports a large change's direction, and not its size. The other quantities are unchecked. Measured with Al alone, in other stacks: +40 mV for each 10¹⁴/cm² (Suarez-Segovia et al., IEEE Electron Device Letters), and +0.12 V for 0.56 nm of its oxide (Zheng et al., IEEE Transactions on Electron Devices, 2022).", "limits": "There is no silicon channel, gate metal or fixed charge, and the layer was put at the interface by hand. The potentials have no explicit long-range electrostatics. PET-MAD's energies favour large dipoles more than r²SCAN's do, so it probably exaggerates differences between layers. The slab's free faces can set its gap. The melt's height is fixed by an assumed volume for each oxide, which the added thickness mostly repeats.", "note": "This is one small glass. Its step scatters from glass to glass by 0.6 to 1.2 V, depending on the layer, so only the mean of many is a prediction. A state's shares are as the DFT code divides it among the atoms, and another division would give other shares.", "zero_of_the_shifts": "The blank only adds HfO₂ to HfO₂, which should shift nothing, yet its vacuum step lies 0.26 ± 0.05 V from that of the stack with no layer, for an unknown cause. So the zero of these shifts is unsure by about that much, and those from the blank were mostly more negative than the measured ones.", "threshold_shift_of_all_cells_V": {"mean": 0.017, "standard_error": 0.079, "cells": 126, "mean_from_the_stack_with_no_layer": 0.278}, "r2SCAN": {"vacuum_step_hafnia_less_silica_eV": -1.238, "slab_gap_eV": 4.114, "highest_filled_state_shares": {"Si": 0.0, "O": 0.93, "Hf": 0.06, "Ta": 0.0, "Al": 0.0}, "lowest_empty_state_shares": {"Si": 0.01, "O": 0.34, "Hf": 0.06, "Ta": 0.6, "Al": 0.0}, "threshold_shift_V": -0.378, "largest_force_left_eV_per_angstrom": 0.105, "dopants": {"Al": {"effective_coordination_number": 4.87, "oxygen_bond_angstrom": 1.823, "share_of_its_oxygens_on_Si": 0.33, "share_of_its_oxygens_on_Hf": 0.56}, "Ta": {"effective_coordination_number": 4.73, "oxygen_bond_angstrom": 1.911, "share_of_its_oxygens_on_Si": 0.12, "share_of_its_oxygens_on_Hf": 0.68}}, "Si_O_Si_bridges": 43, "oxygens_on_one_Si": 10, "O_O_bonds": 0}, "structure_from_the_learned_potentials": {"cell_angstrom": [10.5, 10.5, 29.0], "elements": "Si O Si O O O O O O Si O O O O Si Si O Si O Si O O O O Si O Si Si O O Si O O Si Si Si O O O Si O Si O O O Si Si Si Si O O O O O O O O O O O Si Si O O Si O O Si O O O O Hf O O O O O O O O O O O Hf Hf Hf O Hf O O O O O Hf Hf O O Hf O Hf O O O Hf O O O O Hf Hf O O Hf O O O O Hf Hf O O Hf Hf O O Hf O O Hf O O O Hf Hf O O O Hf O Hf O Hf O Ta O O Al O O O Al O Ta O O O O O O O Ta O Ta O O Ta O O Ta", "tags": "11101010110010101110000110000110000010011010110111100110111000100001110011112122211211121222111221212222121122212221211121121112211112211221222211111111111111111111111111", "positions_angstrom": [[4.144, 9.055, 13.695], [0.324, 7.169, 11.742], [9.677, 9.854, 10.264], [9.895, 1.526, 6.052], [4.639, 5.1, 13.551], [2.95, 8.216, 5.329], [3.323, 0.728, 11.498], [3.954, 6.67, 8.754], [6.744, 6.177, 14.64], [9.455, 7.912, 12.153], [7.539, 0.433, 5.283], [5.524, 9.154, 5.254], [9.669, 9.592, 11.886], [8.316, 4.594, 7.695], [4.546, 10.288, 11.102], [4.426, 3.384, 8.577], [2.549, 2.789, 13.035], [7.23, 4.289, 8.908], [1.633, 2.353, 10.569], [0.412, 2.685, 6.594], [1.203, 8.597, 7.241], [1.874, 0.763, 8.219], [1.94, 2.366, 6.178], [7.328, 5.506, 9.945], [6.891, 6.884, 10.651], [10.326, 4.081, 6.03], [7.068, 9.426, 5.725], [8.041, 10.284, 8.324], [0.317, 2.795, 8.223], [6.116, 7.788, 9.526], [2.11, 1.652, 11.998], [9.375, 7.399, 7.275], [2.1, 6.208, 6.824], [9.219, 7.242, 5.657], [4.06, 9.236, 5.984], [2.875, 1.327, 7.029], [7.224, 2.931, 9.87], [3.12, 4.274, 8.249], [8.546, 5.795, 5.332], [5.587, 6.383, 13.537], [5.082, 9.682, 12.515], [1.636, 7.568, 6.051], [8.078, 10.037, 9.902], [5.764, 4.244, 8.224], [6.031, 6.656, 11.996], [5.938, 2.281, 10.676], [8.265, 1.59, 6.16], [4.622, 8.138, 8.953], [0.982, 5.807, 11.105], [4.587, 3.017, 10.131], [5.706, 0.686, 10.378], [0.289, 7.352, 5.124], [3.415, 0.221, 5.985], [8.274, 7.568, 11.112], [4.027, 9.133, 10.086], [9.588, 9.929, 7.988], [10.028, 10.144, 14.606], [5.961, 2.46, 12.262], [7.977, 0.882, 13.331], [7.849, 1.303, 7.739], [10.303, 8.498, 8.038], [2.657, 5.803, 8.298], [1.444, 5.921, 9.488], [7.112, 9.356, 7.357], [8.732, 4.411, 6.151], [4.313, 8.902, 7.535], [8.168, 8.371, 5.123], [0.96, 1.693, 9.252], [10.382, 0.764, 10.028], [10.426, 8.518, 9.653], [4.19, 2.051, 7.675], [7.878, 3.098, 5.658], [6.146, 1.567, 19.723], [4.034, 8.536, 19.752], [0.912, 5.858, 20.302], [2.42, 6.323, 18.112], [0.943, 4.215, 23.876], [4.898, 3.185, 19.803], [4.445, 4.215, 23.876], [0.944, 9.464, 23.877], [9.696, 1.806, 21.867], [1.114, 0.553, 20.168], [7.792, 3.884, 13.469], [7.944, 9.463, 23.876], [1.581, 9.799, 14.554], [5.776, 7.75, 19.87], [6.106, 4.716, 19.085], [4.446, 9.463, 23.876], [0.46, 6.066, 15.942], [6.195, 9.781, 22.057], [6.193, 1.808, 21.867], [9.696, 9.78, 22.056], [0.63, 8.316, 19.521], [8.091, 8.486, 19.409], [0.848, 4.463, 18.779], [2.694, 8.313, 23.447], [4.441, 7.023, 23.814], [9.397, 4.391, 15.557], [9.696, 3.064, 23.449], [7.181, 2.988, 18.632], [4.445, 5.648, 22.346], [7.947, 4.214, 23.877], [7.947, 7.022, 23.817], [4.446, 1.774, 23.823], [9.602, 7.05, 19.721], [2.694, 4.533, 22.058], [4.783, 5.982, 20.139], [0.979, 2.973, 20.099], [9.696, 4.528, 22.054], [6.195, 3.063, 23.45], [9.696, 8.313, 23.448], [8.023, 0.749, 20.236], [0.945, 7.022, 23.82], [4.446, 0.401, 22.351], [2.689, 7.059, 21.863], [5.323, 1.678, 14.894], [0.946, 1.773, 23.822], [5.002, 4.98, 17.428], [7.209, 6.859, 16.38], [2.363, 7.454, 19.746], [2.697, 1.811, 21.868], [9.468, 0.413, 18.065], [9.988, 1.556, 19.736], [2.695, 3.065, 23.451], [9.806, 3.074, 18.245], [0.768, 8.168, 15.536], [2.928, 2.052, 19.7], [6.196, 4.531, 22.058], [6.196, 7.056, 21.865], [2.744, 4.661, 13.667], [6.352, 0.172, 18.219], [3.384, 3.37, 15.662], [1.863, 1.006, 15.595], [7.946, 0.398, 22.349], [0.944, 5.65, 22.347], [7.755, 5.81, 20.149], [7.488, 5.136, 17.38], [7.945, 1.772, 23.818], [0.946, 0.401, 22.35], [6.119, 7.41, 17.983], [7.947, 5.648, 22.347], [9.698, 7.056, 21.865], [6.195, 8.314, 23.446], [2.696, 9.785, 22.059], [8.451, 3.548, 16.961], [10.076, 2.441, 13.342], [10.254, 4.733, 11.599], [9.773, 0.642, 13.196], [1.098, 0.589, 12.775], [7.692, 2.345, 15.81], [3.784, 10.042, 14.987], [9.467, 8.555, 15.201], [1.196, 4.402, 16.788], [9.66, 4.177, 13.367], [2.316, 5.458, 11.921], [4.893, 7.722, 14.176], [0.663, 5.222, 14.083], [2.633, 8.761, 13.217], [7.984, 9.022, 16.361], [10.047, 5.955, 18.13], [3.628, 1.385, 17.751], [6.865, 2.206, 13.924], [2.686, 5.943, 15.433], [3.216, 4.887, 16.939], [4.392, 0.695, 20.28], [9.137, 6.963, 16.026], [7.985, 9.848, 18.074], [2.768, 3.761, 18.558], [9.036, 7.786, 13.659], [3.635, 1.471, 15.908]]}, "structure_after_r2SCAN": {"cell_angstrom": [10.5, 10.5, 29.0], "elements": "Si O Si O O O O O O Si O O O O Si Si O Si O Si O O O O Si O Si Si O O Si O O Si Si Si O O O Si O Si O O O Si Si Si Si O O O O O O O O O O O Si Si O O Si O O Si O O O O Hf O O O O O O O O O O O Hf Hf Hf O Hf O O O O O Hf Hf O O Hf O Hf O O O Hf O O O O Hf Hf O O Hf O O O O Hf Hf O O Hf Hf O O Hf O O Hf O O O Hf Hf O O O Hf O Hf O Hf O Ta O O Al O O O Al O Ta O O O O O O O Ta O Ta O O Ta O O Ta", "tags": "11101010110010101110000110000110000010011010110111100110111000100001110011112122211211121222111221212222121122212221211121121112211112211221222211111111111111111111111111", "positions_angstrom": [[4.545, 8.884, 13.584], [0.478, 7.127, 11.713], [9.741, 9.879, 10.208], [9.895, 1.526, 6.052], [5.026, 4.974, 13.288], [2.95, 8.216, 5.329], [3.665, 0.732, 11.555], [3.954, 6.67, 8.754], [7.134, 5.966, 14.45], [9.595, 7.881, 12.044], [7.539, 0.433, 5.283], [5.524, 9.154, 5.254], [9.858, 9.547, 11.803], [8.316, 4.594, 7.695], [4.786, 10.225, 11.053], [4.426, 3.384, 8.577], [2.749, 2.762, 12.913], [7.243, 4.275, 8.883], [1.826, 2.247, 10.506], [0.412, 2.685, 6.594], [1.203, 8.597, 7.241], [1.874, 0.763, 8.219], [1.94, 2.366, 6.178], [7.399, 5.48, 9.914], [7.039, 6.906, 10.532], [10.326, 4.081, 6.03], [7.068, 9.426, 5.725], [8.041, 10.284, 8.324], [0.317, 2.795, 8.223], [6.205, 7.754, 9.409], [2.358, 1.574, 11.917], [9.375, 7.399, 7.275], [2.1, 6.208, 6.824], [9.219, 7.242, 5.657], [4.06, 9.236, 5.984], [2.875, 1.327, 7.029], [7.304, 2.917, 9.806], [3.12, 4.274, 8.249], [8.546, 5.795, 5.332], [5.942, 6.275, 13.419], [5.432, 9.566, 12.395], [1.636, 7.568, 6.051], [8.13, 10.019, 9.901], [5.764, 4.244, 8.224], [6.238, 6.744, 11.903], [6.052, 2.24, 10.62], [8.265, 1.59, 6.16], [4.675, 8.108, 8.921], [1.147, 5.795, 11.035], [4.678, 2.989, 10.128], [5.854, 0.656, 10.24], [0.289, 7.352, 5.124], [3.415, 0.221, 5.985], [8.461, 7.549, 10.947], [4.144, 9.099, 10.083], [9.588, 9.929, 7.988], [10.428, 9.981, 14.484], [6.231, 2.348, 12.207], [8.32, 0.712, 13.171], [7.849, 1.303, 7.739], [10.303, 8.498, 8.038], [2.657, 5.803, 8.298], [1.429, 5.946, 9.406], [7.112, 9.356, 7.357], [8.732, 4.411, 6.151], [4.313, 8.902, 7.535], [8.168, 8.371, 5.123], [0.988, 1.7, 9.241], [10.378, 0.828, 10.029], [10.525, 8.549, 9.628], [4.19, 2.051, 7.675], [7.878, 3.098, 5.658], [6.924, 1.37, 19.51], [4.838, 8.289, 19.515], [1.7, 5.622, 20.048], [3.181, 6.147, 17.848], [1.769, 3.952, 23.634], [5.636, 2.967, 19.513], [5.271, 3.952, 23.634], [1.77, 9.201, 23.634], [10.522, 1.542, 21.625], [1.902, 0.294, 19.956], [8.206, 3.734, 13.392], [8.771, 9.2, 23.634], [1.982, 9.692, 14.387], [6.576, 7.52, 19.705], [6.832, 4.57, 18.758], [5.272, 9.2, 23.634], [1.085, 5.922, 15.782], [7.022, 9.518, 21.814], [7.019, 1.544, 21.625], [10.522, 9.517, 21.814], [1.408, 8.087, 19.298], [8.808, 8.257, 19.286], [1.584, 4.232, 18.522], [3.52, 8.05, 23.205], [5.268, 6.76, 23.572], [10.058, 4.017, 15.37], [10.522, 2.801, 23.207], [7.935, 2.806, 18.454], [5.271, 5.385, 22.104], [8.773, 3.951, 23.635], [8.773, 6.759, 23.575], [5.272, 1.51, 23.581], [10.366, 6.831, 19.501], [3.521, 4.269, 21.816], [5.574, 5.724, 19.953], [1.792, 2.74, 19.852], [10.522, 4.265, 21.812], [7.021, 2.8, 23.208], [10.522, 8.049, 23.205], [8.832, 0.47, 19.958], [1.771, 6.759, 23.578], [5.272, 0.138, 22.109], [3.515, 6.796, 21.62], [5.823, 1.356, 14.789], [1.772, 1.51, 23.58], [5.705, 4.742, 17.096], [7.819, 6.563, 16.144], [3.142, 7.228, 19.499], [3.523, 1.548, 21.626], [10.274, 0.187, 17.809], [10.824, 1.308, 19.499], [3.521, 2.802, 23.209], [10.552, 2.844, 18.045], [1.228, 8.03, 15.379], [3.742, 1.892, 19.476], [7.022, 4.268, 21.816], [7.022, 6.793, 21.622], [3.099, 4.641, 13.357], [7.12, -0.02, 18.012], [4.018, 3.135, 15.476], [2.31, 0.909, 15.395], [8.772, 0.135, 22.107], [1.771, 5.387, 22.104], [8.612, 5.552, 19.928], [8.233, 4.845, 17.091], [8.771, 1.509, 23.576], [1.773, 0.138, 22.108], [6.908, 6.893, 17.914], [8.773, 5.384, 22.105], [10.524, 6.793, 21.622], [7.021, 8.05, 23.204], [3.522, 9.521, 21.817], [9.121, 3.203, 16.781], [10.44, 2.257, 13.107], [10.534, 4.648, 11.512], [10.106, 0.477, 13.077], [1.431, 0.41, 12.64], [8.22, 2.082, 15.642], [4.183, 9.852, 14.876], [9.932, 8.345, 15.029], [1.876, 4.217, 16.542], [10.067, 3.992, 13.291], [2.595, 5.494, 11.669], [5.294, 7.587, 14.15], [1.105, 5.137, 13.888], [3.04, 8.595, 13.088], [8.657, 8.669, 16.354], [10.802, 5.817, 17.851], [4.152, 1.097, 17.585], [7.268, 2.04, 13.797], [3.234, 5.788, 15.176], [3.894, 4.69, 16.634], [5.203, 0.478, 20.043], [9.689, 6.591, 15.591], [8.767, 9.666, 17.988], [3.508, 3.596, 18.286], [9.139, 7.822, 13.54], [4.109, 1.24, 15.75]]}, "run_times": ["melt and quench of 2 cells with the learned potential PET-MAD, 64 runs (170 atoms): 2,696 to 5,265 s each on 4 vCPUs (AMD EPYC, Intel Xeon).", "r²SCAN relaxation, 128 runs (170 atoms): 122 to 1,030 s each on 16 vCPUs (AMD EPYC, Intel Xeon).", "HSE06 single point, 4 runs (170 atoms): 577 to 1,175 s each on 16 vCPUs (Intel Xeon)."]}